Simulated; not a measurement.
{"property": "XPS core-level shifts at a defect", "host": "rhombohedral LaAlO₃", "formula": "LaAlO3", "space_group": "R-3c", "defect": "Hf on a site of Al next to a vacancy of O", "symbol": "Hf_Al–v_O(+1)", "charge": 1, "series": ["Core-level shifts of Hf in rhombohedral LaAlO₃", "Core-level shifts of the host's atoms around a guest on a site of Al next to a vacancy of O in rhombohedral LaAlO₃"], "method": "Every value is calculated by DFT, and not measured, in the plane-wave PAW program VASP 6.6.1. The cell has 160 sites, on a lattice from r²SCAN in our DFT code, with one mean-value k-point, a cutoff of 410 eV and the PAW files Al_GW, Hf_sv_GW, La and O. The start is the lowest state of this charge in an earlier search of many sites, shapes and spins, in r²SCAN and HSE06. Its relaxation is in the meta-GGA r²SCAN, as a closed shell. That state's bonds, charges and core levels are used to choose at most three atoms, within 5.5 Å of the defect. On that structure, r²SCAN, the screened hybrid HSE06 and the GGA PBEsol give each one's binding energy as the difference of two total energies (ΔSCF), without and with a whole core hole. Its electron leaves the cell, the valence electrons relax, and the atoms and the other core electrons are held. The hole has no spin, and there is no spin–orbit coupling. Such an energy holds a constant of the PAW file, so only its shift is given, from a reference in the same supercell. Our own code aligns each cell with the perfect one by its far atoms' core levels, and takes out the potential of a charged defect's images, as Kumagai and Oba's point charges (Phys. Rev. B 89, 195205) in the crystal's calculated static permittivity. Bader charges are from critic2, with the smooth valence density summed in the whole density's basins, so they can differ from all-electron ones. The warm-ups start from neutral atoms' density, which in a charged cell draws a harmless warning from VASP's mixer (BRMIX).", "definitions": "A positive shift is to a higher binding energy. It's that between two peaks of one sample, with one Fermi level, in the limit of few defects. A defect that moves the Fermi level also moves all the peaks together, which isn't counted. A charged defect's own potential is counted, with no screening by free carriers or by a nearby defect of the other sign. The initial-state part is from the Kohn–Sham core level in the ground state, and the screening part is the rest, which is negative where the electrons screen the hole better than at the reference. The final state is the one that an SCF with a closed shell reached, and there are no satellites, widths or intensities. Few atoms lie beside a dilute defect, so a shift doesn't show that its peak could be seen. A small v is a vacancy.", "lab_check": "This method missed its lab check, whose mark was a mean miss of 25%. On 36 shifts of a host's atom with one or two known bonds changed, r²SCAN's mean miss was 0.63 eV, or 56% of the measured shifts' mean size (59% in HSE06 and 52% in PBEsol). Of the 34 that were measured at 0.3 eV or more, it gave 33 the right sign and 1 almost no shift, but it gave the smaller shift of Si–H in silicon the wrong sign. All are lines of O, C, Si, Ge or As, so no metal's line was checked, and none was measured at a lone defect in a bulk crystal. They are of the same bond at a surface, at an interface or in a film, where its strain, screening and charge differ. Our shift was too large in 13 of the 14 where our defect was charged (mostly O–H), and too small in 15 of the 22 where it was neutral. On 6 shifts between two forms of a guest, mostly in heavily doped or implanted samples, r²SCAN's mean miss was 2.55 eV (89%), with every sign right. Most of that miss is from two shifts in SiO₂ between forms of opposite charge, which it made about 2.5 times too large.", "known_error": "In our tests in r²SCAN, a cell about twice as large moved 35 shifts at 16 charged defects by a mean 0.02 eV (1.5% of their mean size) and at most 0.08, and 12 shifts at 6 neutral ones by a mean 0.04 eV (6%) and at most 0.15, at a deep defect in silicon. A cutoff of 600 eV with harder PAW files for the light elements moved 20 shifts by a mean 0.01 eV (0.7%). Like atoms' core levels in the perfect cells differ by up to 0.04 eV, and mostly by under 0.01, so a shift of under 0.1 eV means little. Searching 61 defects again, with three times the random moves, found a lower state at 7 of their 183 stable charges (4%).", "notes": ["Any electrons in the empty site are counted in its neighbours' Bader charges, and can be shared out unevenly among like atoms, so only their sum is reliable.", "In our tests on a few gas molecules, this PAW file for Hf, with its frozen core, made Hf 4f shifts from the HfO₂ molecule's line about 0.3 eV (19%) larger than all-electron ΔSCF's in PySCF.", "In our tests on a few gas molecules, the frozen core of this PAW file for Al put two Al 2p shifts a mean 0.15 eV (12%) off all-electron ΔSCF's in PySCF."], "lines": [{"line": "Hf 4f", "atom": "Hf1", "which": "the defect's own Hf", "neighbours_in_r²SCAN": "5 O at 2.01 to 2.03 Å", "Bader_charge_in_r²SCAN_e": 1.84, "against": "the line of Hf_Al(+1) in the same crystal", "shift_eV": {"r²SCAN": -0.11, "HSE06": -0.14, "PBEsol": -0.02}, "agreement_between_methods": "The three methods don't settle the sign, as at least one is within 0.1 eV of zero. They span 0.12 eV.", "parts_in_r²SCAN_eV": {"initial_state": 0.15, "screening": -0.26}, "alignment_and_images_included_in_r²SCAN_eV": -0.03, "reference_sites_in_r²SCAN": [{"neighbours": "6 O at 2.02 Å", "Bader_charge_e": 2.52}]}, {"line": "O 1s", "atom": "O5", "which": "the O whose bonds the defect changes most, or one of several such, which is on or near a site of its own, 2.0 Å from the nearest part of the defect", "neighbours_in_r²SCAN": "1 Al at 1.86 Å, 1 Hf at 2.01 Å and 4 La at 2.59 to 2.93 Å", "Bader_charge_in_r²SCAN_e": -1.45, "against": "the line of O in the perfect crystal", "shift_eV": {"r²SCAN": 0.44, "HSE06": 0.46, "PBEsol": 0.43}, "agreement_between_methods": "The three methods agree on the sign. They span 0.03 eV, or 7% of their mean size.", "parts_in_r²SCAN_eV": {"initial_state": 0.63, "screening": -0.19}, "alignment_and_images_included_in_r²SCAN_eV": 0.16, "reference_sites_in_r²SCAN": [{"neighbours": "2 Al at 1.90 Å and 4 La at 2.52 to 2.85 Å", "Bader_charge_e": -1.55}]}, {"line": "Al 2p", "atom": "Al2", "which": "the Al whose bonds the defect changes most, or one of several such, which is on or near a site of its own, 1.9 Å from the nearest part of the defect", "neighbours_in_r²SCAN": "5 O at 1.90 to 1.91 Å", "Bader_charge_in_r²SCAN_e": 2.19, "against": "the line of Al in the perfect crystal", "shift_eV": {"r²SCAN": -0.28, "HSE06": -0.23, "PBEsol": -0.21}, "agreement_between_methods": "The three methods agree on the sign. They span 0.07 eV, or 29% of their mean size.", "parts_in_r²SCAN_eV": {"initial_state": 0.17, "screening": -0.45}, "alignment_and_images_included_in_r²SCAN_eV": 0.16, "reference_sites_in_r²SCAN": [{"neighbours": "6 O at 1.90 Å", "Bader_charge_e": 2.52}]}], "structure_in_r²SCAN": {"shape": "One Hf lies on a 6-fold site of Al, with 5 O at 2.01 to 2.03 Å. A 6-fold site of O is empty, 1.85 Å from the Hf.", "largest_force_eV_per_Å": 0.04, "triplet_above_the_closed_shell_at_this_structure_and_k_point_eV": 1.59, "nearest_and_most_shifted_atoms": {"columns": "atom, x, y and z (Å from the defect's middle), Bader charge (e), and initial-state shift (eV; Al 2p, Hf 4f, La 3d and O 1s) from its own site in the perfect crystal, or for one of the defect's own atoms from its reference", "rows": ["Hf1 0.692 0.304 -0.530 +1.84 +0.15", "Al2 -1.943 -1.216 1.611 +2.19 +0.17", "O3 2.025 -0.691 0.594 -1.45 +0.60", "O4 0.476 -1.318 -1.694 -1.45 +0.60", "O5 -0.635 1.312 -1.653 -1.45 +0.63", "O6 0.917 1.934 0.625 -1.45 +0.63", "O7 2.214 0.948 -1.709 -1.44 +0.60", "La8 -2.027 1.926 0.562 +2.03 -0.01", "O9 -2.086 0.339 2.695 -1.57 +0.24", "O10 -3.346 -0.559 0.511 -1.57 +0.23", "O11 -0.522 -1.858 2.702 -1.57 +0.23", "O12 -1.790 -2.760 0.506 -1.57 +0.23", "La13 0.723 0.334 2.809 +2.06 -0.06", "La14 -2.051 -1.251 -1.687 +2.06 -0.07", "La15 0.712 -2.866 0.560 +2.09 -0.06", "La16 0.725 0.329 -3.929 +2.15 +0.21", "La17 0.729 3.518 -1.679 +2.15 +0.24"]}, "references": {"Hf_Al(+1)": "One Hf lies on a 6-fold site of Al, with 6 O at 2.02 Å."}, "primitive_cell_Å": ["-2.6844 1.5498 4.3704", "-2.6844 -1.5498 -4.3704", "0.0000 -3.0997 4.3704"], "supercell_matrix": [[-1, 1, -1], [-1, 1, 3], [3, 1, -1]], "nearest_image_Å": 13.1}, "run_times": ["r²SCAN relaxation in VASP, with core levels and a triplet's single point, 2 runs (159 to 160 atoms): 1,157 to 1,703 s each on 16 vCPUs (AMD EPYC).", "r²SCAN relaxation of the perfect cell in VASP, with core levels (160 atoms): 335 s on 16 vCPUs (Intel Xeon).", "r²SCAN single point in VASP, and its Bader charges in critic2, 3 runs (159 to 160 atoms): 338 to 626 s each on 16 vCPUs (AMD EPYC, Intel Xeon).", "r²SCAN single points without a core hole and with each, in VASP, from a semilocal warm-up, 4 runs (159 to 160 atoms): 584 to 1,789 s each on 16 vCPUs (AMD EPYC, Intel Xeon).", "HSE06 single point without a core hole, in VASP, from a semilocal warm-up, 3 runs (159 to 160 atoms): 1,939 to 3,208 s each on 16 vCPUs (AMD EPYC).", "HSE06 single point with a core hole, in VASP, from a semilocal warm-up, 6 runs (159 to 160 atoms): 1,308 to 3,172 s each on 16 vCPUs (AMD EPYC, Intel Xeon).", "PBEsol single points without a core hole and with each, in VASP, from a semilocal warm-up, 4 runs (159 to 160 atoms): 439 to 1,022 s each on 16 vCPUs (AMD EPYC).", "PBEsol single point without a core hole, in VASP, from a semilocal warm-up (160 atoms): 353 s on 16 vCPUs (AMD EPYC)."]}